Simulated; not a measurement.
{"formula": "Ca2NbMoO6", "space_group": "P2_1/c", "property": "orbital make-up of the electronic states", "method": {"name": "r²SCAN+U (U = 2.7 eV on Mo), with Löwdin's projections of the states", "program": "our DFT code", "known_error": "In our tests on eleven compounds of Cr to Ni, VASP's U, which acts on other orbitals than our DFT code's, gave the d states 1 to 9 points more of the valence edge, in one made the lowest empty state another band's, and moved the d states' centre up by up to 0.4 eV and the anion's p down by up to 0.6 in the five where those were compared, while another choice of orbitals often changes a share by 10 to 60% of itself."}, "notes": ["Our DFT code projects the states on free atoms' orbitals, made orthogonal by Löwdin's method, and our own script averages over energy, so counts and shares are approximate.", "A shell's centre is the mean energy of the middle 80% of its filled states, over all its element's atoms, and its marks are the means around their 10% and 90% points. Its count includes its share of the bonds, so a formally empty shell has one too.", "What a shell has below the lowest energy that is counted, as in the 2s bands of N, O and F, is left out, so its count can be short.", "Energies are from the valence-band top, and states are counted down to −12 eV. A shell may have gaps between its marks, so its centre is a mean and needn't be a level. Weight in a distant band can pull a mark far out, and the centre too.", "The U lowers the filled states of the shell that it acts on and raises the empty ones, so these figures depend on its size.", "The shares of the highest filled and the lowest empty state are means over any states that are degenerate with them. Those within 0.3 eV can differ, since a flatter band nearby can outweigh that state.", "The rest of the states lies in shells that aren't named, such as most elements' outer s, or in no orbital, as between the atoms. Most metals' empty p shells aren't projected on, so their neighbours' counts and shares take in part of that weight.", "The empty d shell of Ca is projected on for the shares, and not for the counts.", "The d shell of Ca is wide enough to take in part of the neighbours' states, so its weight in the filled states can be too high.", "The remaining notes are on the crystal's structure and ground state.", "A non-collinear magnetic order, of which none was calculated, may be lower.", "The gap in r²SCAN+U may be too narrow, but a U on Mo or W can also open a gap in a crystal that is really a metal.", "r²SCAN+U can choose the wrong magnetic order, or give one to a crystal that really has none."], "caution": "The crystal's structure or ground state is in some doubt; see the notes after the results.", "structure": {"cell": {"a": 5.483, "b": 5.678, "c": 9.6, "beta": 125.04}, "sites": [["Ca", "4e", 0.2392, 0.0534, 0.7522], ["Nb", "2a", 0, 0, 0], ["Mo", "2d", 0.5, 0, 0.5], ["O", "4e", 0.1351, 0.211, 0.4447], ["O", "4e", 0.2457, 0.6932, 0.4521], ["O", "4e", 0.3414, 0.0365, 0.2422]], "relaxed_in": "r²SCAN+U (U = 2.7 eV on Mo)", "starting_structure": "a guess, made by putting other elements into a known structure and scaling its cell"}, "values": {"filled_shells": {"Nb 4d": {"electrons_per_atom": 2.6, "centre_eV": -5.26, "lower_mark_eV": -6.2, "upper_mark_eV": -2.9}, "Mo 4d": {"electrons_per_atom": 4.1, "centre_eV": -3.02, "lower_mark_eV": -6.0, "upper_mark_eV": -0.3}, "O 2p": {"electrons_per_atom": 5.1, "centre_eV": -3.81, "lower_mark_eV": -5.8, "upper_mark_eV": -2.2}}, "shares_within_0.3_eV_of_the_valence_band_top_percent": {"Mo 4d": 55, "O 2p": 39, "Nb 4d": 2, "Ca 3d": 2, "the rest": 2}, "shares_within_0.3_eV_of_the_conduction_band_bottom_percent": {"Nb 4d": 60, "Mo 4d": 22, "O 2p": 11, "Ca 3d": 4, "the rest": 3}, "shares_of_the_highest_filled_state_percent": {"Mo 4d": 51, "O 2p": 44, "Nb 4d": 2, "Ca 3d": 1, "the rest": 2}, "shares_of_the_lowest_empty_state_percent": {"Nb 4d": 61, "Mo 4d": 26, "O 2p": 7, "Ca 3d": 4, "the rest": 3}}, "ground_state": {"method": "r²SCAN+U", "program": "our DFT code", "energy_above_hull_meV_per_atom": 0, "magnetic_order": "antiferromagnetic"}, "notes_on_the_results": {"notes": ["The remaining notes are on the crystal's structure and ground state.", "In rougher runs, whose k-points may differ, another magnetic order lies only 0.5 meV per Mo above the one that is given, and has a gap in r²SCAN+U that is about 0.3 eV wider."]}, "run_times": {"this_property": ["Our DFT code, r²SCAN+U single point with density of states, 2 runs (20 atoms, 100 k-points, 700-point k-mesh for the density of states, spin-polarised): 2.2 to 2.7 min each on 16 vCPUs (AMD EPYC).", "Of these, the runs added for the analysis of the shells (methods run: r²SCAN+U) used 35 vCPU-minutes.", "Of these, the runs added for the analysis of the band edges (methods run: r²SCAN+U) used 43 vCPU-minutes.", "A calculation may also rest on runs that weren't added for it."]}}